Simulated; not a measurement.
{"formula": "UMn4Al8", "space_group": "I4/mmm", "property": "relaxed structure and formation energy", "method": {"name": "r²SCAN", "program": "dft", "known_error": "On compounds of Pa to Cm in our tests, with or without rVV10, it missed over 50 measured formation enthalpies by 0.07 to 0.08 eV per atom and 147 volumes by 2.2% on average."}, "notes": ["A learned potential took the relaxation's first steps, and DFT finished it. No distortion of lower symmetry was looked for, except any that an order of spins or orbitals brings, so the crystal may be unstable against one.", "The values with spin–orbit coupling rest on a further run, with no atom moved and the spins started along c. All the others leave it out. With Pa to Cm we haven't tested the coupling's effect on the formation energy, which can differ much between functionals.", "The hull is built from a list of measured and predicted phases of these elements, in the same method. Most of those were relaxed by a learned potential and then loosely by DFT, which in a few left the potential's cell as it was.", "In our tests the cohesive energies of 22 transition metals missed by 0.4 eV per atom on average, and a compound carries its elements' errors in proportion.", "In our tests the cohesive energies of Th to Cm missed by up to 1 eV per atom.", "The states at the Fermi level are averaged over about 0.1 eV.", "A label such as Al1 counts that element's sites, in the structure's order.", "Our list of phases has no other structure of this formula, so none was compared.", "A partly filled 5f shell has several states in r²SCAN, and a calculation can end in one that is up to 0.1 eV per atom above the lowest, with another gap and another ranking of the magnetic orders. In our tests, r²SCAN's volumes for metals with moments on uranium ran from 4% too small to 7% too large.", "The moments on uranium are the spins alone, without the orbital moment, which opposes the spin and is usually as large or larger. The real moments on uranium, and their order, may be quite different, and in many such metals they vanish.", "Uranium has no stable isotope, so this crystal is radioactive.", "DFT can miss strong correlation in the 5f bands of uranium, so the real states at the Fermi level may be quite different.", "r²SCAN can give a metal moments that are too large, or that the real one lacks, and can choose the wrong order."], "structure": {"cell": {"a": 8.833, "c": 5.192}, "sites": [["U", "2a", 0, 0, 0], ["Mn", "8f", 0.25, 0.25, 0.25], ["Al", "8i", 0.3432, 0, 0], ["Al", "8j", 0.2753, 0.5, 0]], "relaxed_in": "r²SCAN", "before_relaxation": {"source": "a measured one from the Crystallography Open Database", "space_group": "I4/mmm", "cell": {"a": 8.826, "c": 5.064}, "sites": [["U", "2a", 0, 0, 0], ["Mn", "8f", 0.25, 0.25, 0.25], ["Al", "8i", 0.344, 0, 0], ["Al", "8j", 0.285, 0.5, 0]]}}, "values": {"formation_energy_eV_per_atom": -0.306, "energy_above_hull_meV_per_atom": 0, "cohesive_energy_eV_per_atom": 3.93, "band_gap_eV": 0.0, "states_at_fermi_level_per_eV_per_atom": 0.44, "unenhanced_sommerfeld_coefficient_mJ_per_K2_per_mol_of_atoms": 1.03, "density_g_per_cm3": 5.52, "volume_Å3_per_atom": 15.58, "magnetic_order": "ferrimagnetic", "kind_of_order_is_decided_in_this_method": true, "net_moment_μB_per_formula_unit": 8.04, "formation_energy_with_spin_orbit_eV_per_atom": -0.308, "band_gap_with_spin_orbit_eV": 0.0, "states_at_fermi_level_with_spin_orbit_per_eV_per_atom": 0.47, "dimensions_of_bonding": 3, "is_polar": false, "nearest_neighbours_Å": {"Mn–Al": 2.57, "U–Al": 3.03}, "neighbours": {"U": "12 Al (4 at 3.03 and 8 at 3.27 Å) and 8 Mn at 3.38 Å", "Mn": "8 Al (4 at 2.57 and 4 at 2.69 Å), 2 Mn at 2.60 Å and 2 U at 3.38 Å [icosahedron]", "Al1": "4 Mn at 2.69 Å, 9 Al (1 at 2.77, 4 at 2.80 and 4 at 3.25 Å) and 1 U at 3.03 Å", "Al2": "4 Mn at 2.57 Å, 6 Al (4 at 2.80 and 2 at 2.81 Å) and 2 U at 3.27 Å [distorted icosahedron]"}, "lowest_mixture_of_other_formulas": [{"formula": "MnAl", "space_group": "P4/mmm", "share_of_atoms": 0.385, "formation_energy_eV_per_atom": -0.324, "structure_is_from": "the Materials Project"}, {"formula": "Mn3Al5", "space_group": "I4/mmm", "share_of_atoms": 0.308, "formation_energy_eV_per_atom": -0.283, "structure_is_from": "Alexandria"}, {"formula": "UAl3", "space_group": "Pm-3m", "share_of_atoms": 0.308, "formation_energy_eV_per_atom": -0.284, "structure_is_from": "the Materials Project"}], "energy_above_that_mixture_meV_per_atom": -7}, "measured": ["Measured at an unlisted temperature: a = 8.826 Å and c = 5.064 Å (Bourée-Vigneron et al., Solid State Communications 75, 929, 1990; COD 1523291). The relaxed volume is 2.7% larger. In the measured cell, the relaxed fractional coordinates put every atom within 0.09 Å of its measured place.", "Measured: density 5.6 g/cm³ (ThMn12 type, X-ray density).", "Measured: volume 15.17 Å³/atom (diffraction)."], "notes_on_the_results": {"notes": ["The formation energy is relative to α-U, antiferromagnetic δ-Mn (lower in r²SCAN than its usual form) and fcc Al.", "The relaxed crystal is itself among the listed phases, one from the Materials Project, and the Materials Project or the COD lists a sample in its space group."]}, "run_times": {"relaxation_and_ground_state": ["r²SCAN single point, 10 runs: from 18 s (13 atoms, 256 k-points, light settings) to 2.0 min (13 atoms, 256 k-points, spin-polarised, light settings) on 4 vCPUs, summing to 12 min.", "r²SCAN single point, 5 runs (spin-polarised): from 14 s (13 atoms, 500 k-points) to 97 s (26 atoms, 128 k-points, light settings) on 16 vCPUs, summing to 4.2 min.", "r²SCAN single point (26 atoms, 128 k-points, spin-polarised, light settings): 9 s on one H100 GPU.", "r²SCAN relaxation, 3 runs (13 atoms, 180 k-points, spin-polarised): from 1.8 min (4 steps) to 12 min (6 steps) on 4 vCPUs (Intel Xeon), summing to 18 min.", "r²SCAN single point with band energies (13 atoms, 500 k-points, bands at 140 k-points, spin-polarised): 2.5 min on 4 vCPUs (Intel Xeon 6975P-C).", "r²SCAN single point with density of states (13 atoms, 6×6×6 k-mesh, 12×12×12 k-mesh for the density of states, spin-polarised): 35 s on 16 vCPUs (Intel Xeon).", "r²SCAN+SOC single point with density of states (13 atoms, 6×6×6 k-mesh, 12×12×12 k-mesh for the density of states): 1.9 min on 16 vCPUs (Intel Xeon 6975P-C).", "Together these used 3.9 vCPU-hours and 9 s of an H100."]}}